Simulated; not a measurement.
{"formula": "Co3S4", "space_group": "Fd-3m", "property": "relaxed structure and ground state", "method": {"name": "rev-vdW-DF2", "program": "VASP 6.6.1", "in_general": "The crystal is relaxed with density functional theory in VASP, a plane-wave PAW code, using rev-vdW-DF2, a nonlocal van der Waals functional, with spin. DFT starts from a learned potential's guess (PET-MAD or PET-OMat) where that lies near the starting structure, and from the starting structure too where the guess goes far. A few collinear magnetic orders are tried wherever a moment survives, and the relaxation keeps the starting symmetry unless such an order lowers it. All this is at 0 K, for perfectly ordered crystals, without zero-point energy, spin–orbit coupling or a Hubbard U. VASP gives the energies, forces and stresses, and our own optimiser moves the atoms and the cell, with the stress corrected for the finite cutoff."}, "structure": {"origin_choice": 2, "cell": {"a": 9.255}, "sites": [["Co", "8a", 0.125, 0.125, 0.125], ["Co", "16d", 0.5, 0.5, 0.5], ["S", "32e", 0.2571, 0.2571, 0.2571]], "relaxed_in": "rev-vdW-DF2", "starting_structure": "a measured one from the Crystallography Open Database", "before_relaxation": {"space_group": "Fd-3m", "origin_choice": 2, "cell": {"a": 9.401}, "sites": [["Co", "8a", 0.125, 0.125, 0.125], ["Co", "16d", 0.5, 0.5, 0.5], ["S", "32e", 0.26, 0.26, 0.26]]}}, "values": {"volume_Å3_per_atom": 14.16, "density_g_per_cm3": 5.11, "formation_energy_eV_per_atom": -0.54, "band_gap_eV": 0.0, "magnetic_order": "none"}, "measured": ["Measured at an unlisted temperature: a = 9.401 Å (Lundqvist and Westgren, Zeitschrift für anorganische und allgemeine Chemie, 1938; COD 1011005). Cells that old were often given in kX units, and so may be 0.2% too short. The relaxed volume is 4.6% smaller. In the measured cell, the relaxed fractional coordinates put every atom within 0.05 Å of its measured place."], "notes_on_the_results": {"notes": ["Relaxed Co₃S₄: space group Fd-3m, 14 atoms in the primitive cell, 14.16 Å³ per atom, 5.11 g/cm³", "Neighbours: Co1 has 4 S at 2.12 Å [CoS₄ tetrahedron]. Co2 has 6 S at 2.25 Å [CoS₆ octahedron, angles 87 to 93°]. S has 4 Co (1 at 2.12 and 3 at 2.25 Å). The shortest Co–Co distance is 3.27 Å.", "Formation energy: −0.540 eV per atom, from ferromagnetic hcp Co (space group P6_3/mmc) and orthorhombic S₈ (space group Fddd).", "Magnetism: no moments. Weak ones appear on a coarse mesh of k-points, but not on the finest.", "Band gap (rev-vdW-DF2): none, so it is a metal. The density of states at the Fermi level, averaged over about 0.1 eV, is 0.78 per eV per atom."]}, "run_times": {"this_calculation": ["VASP, rev-vdW-DF2 single point, 39 runs (14 atoms): from 44 s (5×5×5 k-mesh, light settings) to 8.3 min (6×6×6 k-mesh, spin-polarised) on 16 vCPUs, summing to 99 min.", "VASP, rev-vdW-DF2 single point, 5 runs (28 atoms, 64 k-points, spin-polarised, light settings): 3.9 to 8.8 min each on 32 vCPUs (AMD EPYC), summing to 31 min.", "The learned potential PET-OMat, finite-difference Hessian to precondition DFT's relaxation, 7 runs (14 atoms): 8 to 12 s each on 4 vCPUs (AMD EPYC), summing to 70 s.", "VASP, rev-vdW-DF2 relaxation, 7 runs (14 atoms, 5×5×5 k-mesh): from 4.3 min (spin-polarised, 3 steps) to 15 min (spin-polarised, 7 steps) on 16 vCPUs (AMD EPYC), summing to 63 min.", "VASP, rev-vdW-DF2 single point with band energies (14 atoms, 6×6×6 k-mesh, bands at 29 k-points): 2.8 min on 16 vCPUs (AMD EPYC).", "Together these used 61 vCPU-hours."]}}